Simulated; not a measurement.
{"formula": "Sr4GeSe5", "space_group": "I4", "property": "second-order optical susceptibility", "method": {"name": "r²SCAN perturbation theory to third order, for the electrons at low frequency with the ions held, on the structure from r²SCAN+rVV10", "program": "The DFT code, with our own scripts for the figures over directions", "known_error": "In our tests on 17 crystals with gaps over 1.5 eV in r²SCAN, a main entry was typically 15% from the one measured with infrared light and at worst 3 times it, in NaNO₂, and small entries were far rougher."}, "notes": ["The response has local fields but no excitons, and keeps r²SCAN's own gap, which is about 2.7 eV on its k-mesh, though a mesh can miss the band edges.", "d is half of χ⁽²⁾, in Voigt's notation with x, y and z along a, b and c. Symmetry, and Kleinman's at low frequency, gives the entries that aren't listed, and all change sign in the inverted crystal.", "A powder's d is Kurtz and Perry's root mean square over orientations, which ignores phase matching. The largest d is a size, without its sign.", "The remaining notes are on the crystal's structure and ground state.", "The gap in r²SCAN+rVV10 is typically 20 to 30% too narrow, by our tests."], "caution": "Some of these results are doubtful; see the notes after them.", "values": {"powder_d_pm_per_V": 12.6, "largest_d_with_pump_and_harmonic_polarised_alike_pm_per_V": 20.5, "light_polarised_for_that_d": "along c", "d_pm_per_V": {"d33": 20.5, "d31": 7.03}, "refractive_indices_for_light_polarised": {"across c": 2.438, "along c": 2.334}, "miller_ratio_pm_per_V": 0.116}, "structure": {"cell": {"a": 9.719, "c": 6.2}, "sites": [["Sr", "8c", 0.0997, 0.3, 0], ["Ge", "2a", 0, 0, 0.4629], ["Se", "2a", 0, 0, 0.056], ["Se", "8c", 0.0968, 0.2913, 0.4988]], "relaxed_in": "r²SCAN+rVV10", "starting_structure": "a calculated one from the Alexandria database"}, "ground_state": {"method": "r²SCAN+rVV10", "program": "dft", "energy_above_hull_meV_per_atom": 57, "magnetic_order": "none"}, "notes_on_the_results": {"notes": ["Miller's ratio is the powder's d over the cube of the mean linear susceptibility. The run bounds its own numerical error at 0.06 pm/V in an entry of d.", "A polar vibration, at 18 cm⁻¹, is too near zero to tell whether the crystal would distort."]}, "run_times": {"this_property": ["r²SCAN DFPT Raman tensors and χ⁽²⁾ with their ground state (10 atoms, 4×4×4 k-mesh, 7×7×7 k-mesh for the density and further k-points of its own for the field's response): 5.7 min on 16 vCPUs (Intel Xeon)."]}}